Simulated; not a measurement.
{"formula": "HfAu2", "space_group": "I4/mmm", "property": "relaxed structure and ground state", "method": {"name": "r²SCANh", "program": "dft", "in_general": "The crystal is relaxed with density functional theory in a plane-wave PAW code, using r²SCANh, a hybrid of r²SCAN with a tenth of exact exchange, with spin. DFT starts from a learned potential's guess (PET-MAD or PET-OMat) where that lies near the starting structure, and from the starting structure too where the guess goes far. A few collinear magnetic orders are tried wherever a moment survives, and the relaxation keeps the starting symmetry unless such an order lowers it. All this is at 0 K, for perfectly ordered crystals, without zero-point energy, spin–orbit coupling, a Hubbard U or long-range dispersion forces. Here r²SCAN relaxes each crystal first and searches its magnetic orders. r²SCANh then relaxes it again on a coarser k-mesh, and its energy is corrected to the usual mesh by the change that r²SCAN shows between the two. That leaves an error of about 2 meV per atom in an insulator, and up to 20 in a metal. Where both functionals give a crystal no moments and a gap of over 0.15 eV, and r²SCAN shows that the coarser mesh displaces its structure, that is corrected in the same way."}, "notes": ["r²SCANh began from r²SCAN's result, and ran on a coarser k-mesh. Its energy is corrected to the usual mesh by the change that r²SCAN shows between the two, which in a metal leaves it uncertain by 5 to 20 meV per atom."], "values": {"volume_Å3_per_atom": 18.27, "density_g_per_cm3": 17.34, "formation_energy_eV_per_atom": -0.603, "band_gap_eV": 0.0, "magnetic_order": "ferromagnetic", "net_spin_moment_μB_per_formula_unit": 0.29, "largest_atomic_spin_moment_μB": 0.15}, "structure": {"cell": {"a": 3.544, "c": 8.731}, "sites": [["Hf", "2a", 0, 0, 0], ["Au", "4e", 0, 0, 0.332]], "relaxed_in": "r²SCANh", "starting_structure": "a calculated one from the Materials Project", "before_relaxation": {"space_group": "I4/mmm", "cell": {"a": 3.546, "c": 8.713}, "sites": [["Hf", "2a", 0, 0, 0], ["Au", "4e", 0, 0, 0.3326]]}}, "notes_on_the_results": {"notes": ["Relaxed HfAu₂: space group I4/mmm, 3 atoms in the primitive cell, 18.27 Å³ per atom, 17.34 g/cm³", "Neighbours: Hf has 10 Au at 2.90 Å and 4 Hf at 3.54 Å. Au has 5 Au (4 at 2.89 and 1 at 2.93 Å) and 5 Hf at 2.90 Å.", "Formation energy: −0.603 eV per atom, from hcp Hf (space group P6_3/mmc) and fcc Au (space group Fm-3m).", "Magnetism: ferromagnetic, with a net moment of 0.29 μB per formula unit (μ₀M = 0.061 T). The moments within atomic spheres, whose radii are about 0.4 of each atom's shortest bond and so grow with it, are Hf 0.15 μB. This order is the lowest that a search in r²SCAN found from five collinear starts. In r²SCAN itself, the state without moments lies 3.9 meV per Hf above parallel spins.", "r²SCAN had relaxed the crystal to 18.35 Å³ per atom.", "Band gap (r²SCANh): none, so it is a metal."]}, "run_times": {"this_calculation": ["r²SCAN single point, 9 runs: from 3 s (3 atoms, 576 k-points, spin-polarised, light settings) to 17 s (3 atoms, 4,000 k-points, spin-polarised) on 4 vCPUs, summing to 62 s.", "r²SCAN single point, 2 runs (6 atoms, 288 k-points, spin-polarised, light settings): 7 to 12 s each on 16 vCPUs (AMD EPYC).", "r²SCAN relaxation (3 atoms, 864 k-points, spin-polarised, 5 steps): 5 s on 16 vCPUs (AMD EPYC).", "r²SCAN relaxation (3 atoms, 4,000 k-points, spin-polarised, 6 steps): 4 s on one H100 GPU.", "r²SCAN relaxation (3 atoms, 4,000 k-points, 6 steps): 23 s on 4 vCPUs (AMD EPYC).", "r²SCANh single point, 2 runs (3 atoms, 432 k-points): 54 s and 4.9 min (spin-polarised) on 16 vCPUs.", "r²SCANh relaxation, 2 runs (3 atoms, 432 k-points, 4 steps): 3.7 min and 3.9 min (spin-polarised) on 16 vCPUs.", "Together these used 3.8 vCPU-hours and 4 s of an H100."]}}